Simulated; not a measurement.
{"formula": "YScO3", "space_group": "Ibca", "property": "core-level binding energy in X-ray photoemission", "of": {"line": "Y 3d5/2"}, "method": {"name": "HSE06 without the valence electrons' spin–orbit coupling, with a core electron taken out of one atom in a supercell of 40 atoms, and the valence electrons relaxed (ΔSCF)", "program": "dft", "known_error": "In our tests without moments, this calculation in HSE06 put 15 measured lines of elements past Ti too low by 0.4 to 2.8 eV, so only differences between one element's crystals should be set against measurements."}, "notes": ["The hole leaves the supercell charged. The DFT code adds 0.64 eV for its periodic images, with the electrons' permittivity of 4.0 that it gives in r²SCAN.", "Counted from the valence band's top, an energy tells as much of that top as of the atom's charge, and a spectrum that is counted from the Fermi level would lie higher.", "The sites of Y are numbered as the structure lists them, and a value without a site is the mean over its atoms.", "The energies are the calculation's own, with no measured line to set their scale. In the supercell, the DFT code's search for a lower state of the electrons was off. Satellites, vibrations and surfaces are left out.", "The remaining notes are on the crystal's structure and ground state.", "The gap in r²SCAN is typically 20 to 30% too narrow, by our tests."], "caution": "The crystal's structure or ground state is in some doubt; see the notes after the results.", "structure": {"cell": {"a": 10.187, "b": 10.213, "c": 10.293}, "sites": [["Y", "8d", 0.25, 0.0322, 0], ["Y", "8e", 0, 0.25, 0.0361], ["Sc", "8b", 0.25, 0.25, 0.25], ["Sc", "8c", 0.4626, 0, 0.25], ["O", "16f", 0.1098, 0.1505, 0.8744], ["O", "16f", 0.1163, 0.1082, 0.1616], ["O", "16f", 0.1577, 0.1224, 0.6182]], "relaxed_in": "r²SCAN", "starting_structure": "an ordered model of a disordered alloy, made by putting other elements into a structure from the Materials Project or the Crystallography Open Database and relaxing it with the learned potential PET-OMat"}, "values": {"binding_energy_from_the_valence_band_top_eV": 152.64, "binding_energy_from_the_valence_band_top_by_site_eV": {"Y1": 152.66, "Y2": 152.62}, "counted_from": "the valence band's top"}, "ground_state": {"method": "r²SCAN", "program": "dft", "energy_above_hull_meV_per_atom": 38, "magnetic_order": "none"}, "notes_on_the_results": {"notes": ["The same calculation in plain r²SCAN gives a mean of 154.67 eV. Part of that difference is the core's own, and alike in all of the element's crystals.", "The remaining notes are on the crystal's structure and ground state.", "Another structure of this formula, one from the Materials Project in space group Pnma, lies 23 meV per atom below the crystal."]}, "run_times": {"this_property": ["HSE06 single point (40 atoms, 2×2×2 k-mesh): 28 s on 16 vCPUs (AMD EPYC).", "r²SCAN DFPT permittivity and Born charges with their ground state (40 atoms, 3×3×3 k-mesh, further k-points of its own for the field's response): 45 s on 16 vCPUs (AMD EPYC).", "pydefect, image-charge correction: 2 s on 4 vCPUs (Intel Xeon).", "HSE06 ΔSCF core-level binding energy from a ground state and a spin-polarised core-hole run, 2 runs (40 atoms, 2×2×2 k-mesh): 6.8 to 7.3 min each on 16 vCPUs (AMD EPYC).", "r²SCAN single point (40 atoms, 2×2×2 k-mesh): 20 s on 4 vCPUs (AMD EPYC).", "r²SCAN ΔSCF core-level binding energy from a ground state and a spin-polarised core-hole run, 2 runs (40 atoms, 2×2×2 k-mesh): 45 to 47 s each on 16 vCPUs (AMD EPYC).", "Together these used 4.5 vCPU-hours."]}}